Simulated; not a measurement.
{"formula": "HgCdPCl2", "space_group": "C2/m", "property": "spin–orbit splittings at the band edges", "method": {"name": "r²SCAN with spin–orbit coupling", "program": "dft", "known_error": "In our tests on 11 semiconductors with no atom heavier than tellurium, r²SCAN's split-off energies were typically 5% under the measured ones (in Carrier and Wei, arXiv:cond-mat/0403409), while its gaps are usually too narrow, and its spin splittings have had only one test against measurement (Sakano et al., arXiv:1205.3005)."}, "notes": ["The bands, and so the gap, were made self-consistent with spin–orbit coupling, with no atom moved.", "The crystal has an inversion, which with time reversal keeps every level twofold, so no band's spins are split.", "Coordinates of k are in the reciprocal axes of the conventional cell.", "The remaining notes are on the crystal's structure and ground state.", "The gap in r²SCAN+rVV10 is typically 20 to 30% too narrow, by our tests."], "values": {"r²SCAN_gap_without_the_coupling_eV": 2.41, "r²SCAN_gap_with_the_coupling_eV": 2.43, "valence_top_at": "zone-boundary point k = (0.5, 0.5, −0.5)", "conduction_bottom_at": "near k = (0.35, 0, 0)", "valence_spin_splitting_meV": 0, "valence_spin_splitting_coefficient_α_eV_Å": 0, "conduction_spin_splitting_meV": 0, "conduction_spin_splitting_coefficient_α_eV_Å": 0}, "structure": {"cell": {"a": 8.51, "b": 7.837, "c": 7.825, "beta": 115.85}, "sites": [["Hg", "4e", 0.25, 0.25, 0], ["Cd", "4i", 0.2014, 0, 0.4384], ["P", "4i", 0.1401, 0, 0.0926], ["Cl", "4h", 0, 0.2279, 0.5], ["Cl", "4i", 0.3974, 0, 0.7777]], "relaxed_in": "r²SCAN+rVV10", "starting_structure": "a calculated one, made by putting other elements into a structure from the Materials Project or the Crystallography Open Database and relaxing it with the learned potential PET-OMat"}, "ground_state": {"method": "r²SCAN+rVV10", "program": "dft", "energy_above_hull_meV_per_atom": 19, "magnetic_order": "none"}, "notes_on_the_results": {"notes": ["Without the coupling, neither edge is a threefold level that lies clear of the other bands, so no split-off energy is given."]}, "run_times": {"this_property": ["r²SCAN single point, 2 runs (10 atoms): 8 s (45 k-points) and 20 s (192 k-points) on 4 vCPUs (Intel Xeon).", "r²SCAN single point with band energies (10 atoms, 45 k-points, bands at 107 k-points): 8 s on 16 vCPUs (Intel Xeon).", "r²SCAN single point with band energies, 2 runs (10 atoms, 45 k-points): 12 s (bands at 52 k-points) and 13 s (bands at 34 k-points) on 4 vCPUs (Intel Xeon).", "r²SCAN+SOC single point with band energies (10 atoms, 45 k-points, with a search for the band edges over many further k-points): 12 s on 16 vCPUs (Intel Xeon).", "Together these used 8.9 vCPU-minutes."]}}